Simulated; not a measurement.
{"formula": "Dy2S3", "space_group": "Pnma", "property": "orbital make-up of the electronic states", "method": {"name": "r²SCAN, with Löwdin's projections of the states", "program": "our DFT code", "known_error": "In our tests on 61 crystals, our DFT code and VASP agreed within 0.05 eV on a centre and 1 point on a share nine times in ten, but another choice of orbitals often changes a share by 10 to 60% of itself, and typically moves a centre by 0.1 eV, or by 0.3 for an early metal's d and 0.7 for a metal's p."}, "notes": ["Our DFT code projects the states on free atoms' orbitals, made orthogonal by Löwdin's method, and our own script averages over energy, so counts and shares are approximate.", "A shell's centre is the mean energy of the middle 80% of its filled states, over all its element's atoms, and its marks are the means around their 10% and 90% points. Its count includes its share of the bonds, so a formally empty shell has one too.", "Energies are from the valence-band top, and states are counted down to −17 eV. A shell may have gaps between its marks, so its centre is a mean and needn't be a level. Weight in a distant band can pull a mark far out, and the centre too.", "The shares of the highest filled and the lowest empty state are means over any states that are degenerate with them. Those within 0.3 eV can differ, since a flatter band nearby can outweigh that state.", "The rest of the states lies in shells that aren't named, such as most elements' outer s, or in no orbital, as between the atoms. Most metals' empty p shells aren't projected on, so their neighbours' counts and shares take in part of that weight.", "The d shell of Dy is wide enough to take in part of the neighbours' states, so its weight in the filled states can be too high.", "The remaining notes are on the crystal's structure and ground state.", "A real form can lie above another if it is made at high pressure or temperature. DFT can also misrank two forms, as r²SCAN puts rutile above anatase, and hcp Co above bcc.", "Dy is calculated as trivalent, with its 4f electrons held in the core, so their moment and levels are left out. Its PAW file is pslibrary's, regenerated with an added f projector that was set by agreement with VASP."], "caution": "The crystal's structure or ground state is in some doubt; see the notes after the results.", "values": {"filled_shells": {"Dy 5d": {"electrons_per_atom": 1.8, "centre_eV": null, "lower_mark_eV": null, "upper_mark_eV": -1.1}, "S 3p": {"electrons_per_atom": 4.7, "centre_eV": -2.36, "lower_mark_eV": -4.1, "upper_mark_eV": -0.8}}, "shares_within_0.3_eV_of_the_valence_band_top_percent": {"S 3p": 89, "Dy 5d": 9, "the rest": 3}, "shares_within_0.3_eV_of_the_conduction_band_bottom_percent": {"Dy 5d": 84, "S 3p": 9, "the rest": 6}, "shares_of_the_highest_filled_state_percent": {"S 3p": 90, "Dy 5d": 7, "the rest": 2}, "shares_of_the_lowest_empty_state_percent": {"Dy 5d": 87, "S 3p": 6, "the rest": 7}}, "structure": {"cell": {"a": 10.617, "b": 3.862, "c": 10.468}, "sites": [["Dy", "4c", 0.0102, 0.25, 0.1866], ["Dy", "4c", 0.1918, 0.25, 0.5039], ["S", "4c", 0.1191, 0.25, 0.9444], ["S", "4c", 0.2727, 0.25, 0.1955], ["S", "4c", 0.4539, 0.25, 0.873]], "relaxed_in": "r²SCAN", "starting_structure": "a measured one from the Crystallography Open Database"}, "ground_state": {"method": "r²SCAN", "program": "our DFT code", "energy_above_hull_meV_per_atom": 7, "magnetic_order_without_4f_moments": "none"}, "notes_on_the_results": {"notes": ["Part of Dy 5d lies far down, among the s bands, which pull its lower mark down to −12.0 eV, and can pull its centre too, which comes out at −3.72 eV, so neither is given as a value.", "The remaining notes are on the crystal's structure and ground state.", "The crystal lies 7 meV per atom above another structure of this formula, one built by analogy with a form of Tm₂S₃, in space group Ia-3.", "At its size, the gap in r²SCAN is typically 20 to 40% too narrow, by our tests, and can be under half the real one."]}, "run_times": {"this_property": ["Our DFT code, r²SCAN single point with density of states (20 atoms, 72 k-points, 504-point k-mesh for the density of states): 40 s on 16 vCPUs (AMD EPYC)."]}}